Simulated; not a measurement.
{"formula": "Y3Ni2Sn4", "space_group": "C2/m", "property": "plasma frequency and Fermi velocity", "method": {"name": "r²SCAN", "program": "The DFT code and BoltzTraP2 26.3.1", "known_error": "In our tests on 28 metals, its plasma frequencies missed the measured ones by 13% in the median and were mostly too high, most of all in the magnets Fe and FeSn, at 1.7 and 2.6 times the measured."}, "notes": ["BoltzTraP2 interpolated the bands from 319 irreducible k-points. The sums over the Fermi surface are at 300 K, without spin–orbit coupling. The plasma frequency is Drude's, unscreened. All electrons are taken to have one mean free path λ, which isn't calculated. Correlations that make electrons heavier are left out."], "values": {"plasma_frequency_eV": 2.94, "rms_fermi_velocity_1e5_m_per_s": 3.8, "resistivity_times_mean_free_path_1e-16_ohm_m2": 23.3, "lowest_plasma_frequency_eV": 1.87, "highest_plasma_frequency_eV": 3.58, "resistivity_times_mean_free_path_along_best_axis_1e-16_ohm_m2": 16.6, "resistivity_times_mean_free_path_along_worst_axis_1e-16_ohm_m2": 48.4}, "structure": {"cell": {"a": 11.314, "b": 4.382, "c": 8.496, "beta": 105.03}, "sites": [["Y", "2a", 0, 0, 0], ["Y", "4i", 0.3715, 0, 0.3133], ["Ni", "4i", 0.2948, 0, 0.6072], ["Sn", "4i", 0.0877, 0, 0.3877], ["Sn", "4i", 0.2962, 0, 0.9128]], "relaxed_in": "r²SCAN", "starting_structure": "a calculated one from the Alexandria database"}, "ground_state": {"method": "r²SCAN", "program": "dft", "energy_above_hull_meV_per_atom": 9, "magnetic_order": "none"}, "notes_on_the_results": {"notes": ["The plasma frequency is 3.58 eV along b, 3.10 at 12° from a and 1.87 at 12° from the normal to the ab plane, with a root mean square of 2.94. On their own k-mesh, these sums have 0.52 states per eV and atom at the Fermi level.", "The resistivity times λ is 16.6 × 10⁻¹⁶ Ω m² along b, 20.8 at 14° from a and 48.4 at 14° from the normal to the ab plane, with a harmonic mean of 23.3."]}, "run_times": {"this_property": ["r²SCAN single point with band energies, 3 runs (9 atoms, 240 k-points): from 12 s (bands at 121 k-points) to 20 s (bands at 320 k-points) on 16 vCPUs (AMD EPYC), summing to 49 s.", "BoltzTraP2, band interpolation and Boltzmann transport, 2 runs (9 atoms, 6 bands): 4 s (121 irreducible k-points) and 5 s (319 irreducible k-points) on 4 vCPUs (AMD EPYC).", "Together these used 14 vCPU-minutes."]}}